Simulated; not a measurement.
{"formula": "K2FeF6", "space_group": "C2/m", "property": "Bader charges", "method": {"name": "r²SCAN+U (U = 2.5 eV on Fe), with Bader's analysis of the density", "program": "our DFT code", "known_error": "In our tests on over 100 crystals, our DFT code's and VASP's mean charges of an element differed by 0.01 e in the median, and by about 0.3 e at most, in perchlorates, where our DFT code's match a calculation with all the electrons."}, "notes": ["Sites are numbered by element in the order of the structure's list, and are given only where an element's atoms differ by 0.05 e or more.", "A Bader charge is not an oxidation state: in a salt it's usually smaller, and in an alloy it also counts how the atoms share the space.", "Our own script averages the atoms' charges, and gives any maximum of the density on a bond between two like atoms of a non-metal or metalloid to those atoms.", "The remaining notes are on the crystal's structure and ground state.", "In our tests on five chlorides and bromides, the gap in r²SCAN with a U was up to 1.5 eV too narrow. We have tested no fluoride, whose gap may be several eV too narrow.", "r²SCAN+U can choose the wrong magnetic order, or give one to a crystal that really has none.", "With a U, an order of the d orbitals can distort a crystal far more than it really does."], "caution": "The crystal's structure or ground state is in some doubt; see the notes after the results.", "values": {"mean_charges_e": {"K": 0.91, "Fe": 2.23, "F": -0.68}, "charges_of_unlike_sites_e": {"F1": -0.76, "F2": -0.63}, "mean_basin_volumes_Å3": {"K": 18.1, "Fe": 6.3, "F": 14.0}}, "structure": {"cell": {"a": 9.987, "b": 5.513, "c": 4.602, "beta": 90.46}, "sites": [["K", "4i", 0.3256, 0, 0.7109], ["Fe", "2a", 0, 0, 0], ["F", "4i", 0.1676, 0, 0.2184], ["F", "8j", 0.0696, 0.2334, 0.7751]], "relaxed_in": "r²SCAN+U (U = 2.5 eV on Fe)", "starting_structure": "a calculated one, made by putting other elements into a structure from the Materials Project or the Crystallography Open Database and relaxing it with the learned potential PET-OMat"}, "ground_state": {"method": "r²SCAN+U", "program": "our DFT code", "energy_above_hull_meV_per_atom": 0, "magnetic_order": "ferromagnetic", "kind_of_order_is_decided_in_this_method": false}, "notes_on_the_results": {"notes": ["The remaining notes are on the crystal's structure and ground state.", "The crystal's relaxation began in space group P-3m1 with 9 atoms in the primitive cell, and didn't keep that symmetry.", "The magnetic order is undecided, since the lowest states are too close to rank with confidence."]}, "run_times": {"this_property": ["Our DFT code, r²SCAN+U single point with Bader charges (9 atoms, 384 k-points, spin-polarised): 44 s on 16 vCPUs (Intel Xeon)."]}}